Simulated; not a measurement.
{"formula": "BaMg2Cl6", "space_group": "P-31m", "property": "refractive index and optical absorption", "method": {"name": "r²SCAN+rVV10 by independent particles, moved to HSE06's gap, without excitons, local fields, phonons or spin–orbit coupling", "program": "dft", "known_error": "In our tests on 54 crystals with direct gaps over 1.2 eV, it missed the refractive index measured below the gap by 3% on average, while Abbe numbers were about a quarter too high, and absorption near the edge was often only half the measured."}, "notes": ["The onsets rest on HSE06's gap, which is too narrow in such halides, and leave out excitons, which lower a real edge and so take back part of that error. In our tests on five, that gap lay from 1.5 eV under the measured edge of absorption to 0.3 above it.", "The remaining notes are on the crystal's structure and ground state.", "The gap of a halide in r²SCAN+rVV10 is typically 25 to 35% too narrow, by our tests."], "values": {"refractive_index_at_long_wavelengths": 1.68, "electronic_permittivity": 2.81, "refractive_index_at_589_nm": 1.7, "birefringence_at_long_wavelengths": 0.003, "birefringence_at_589_nm": 0.003, "abbe_number": 49, "onset_of_direct_absorption_at_1_per_μm_eV": 7.03, "onset_above_band_gap_eV": 0.08, "onset_of_direct_absorption_at_10_per_μm_eV": 7.41, "direct_absorption_at_589_nm_per_μm": 0, "efficiency_of_an_ideal_solar_cell_0.5_μm_thick_by_direct_absorption_percent": 0.0}, "structure": {"cell": {"a": 6.508, "c": 6.582}, "sites": [["Ba", "1a", 0, 0, 0], ["Mg", "2d", "1/3", "2/3", 0.5], ["Cl", "6k", 0.3734, 0, 0.2832]], "relaxed_in": "r²SCAN+rVV10", "starting_structure": "a calculated one from the Alexandria database"}, "ground_state": {"method": "r²SCAN+rVV10", "program": "dft", "energy_above_hull_meV_per_atom": 35, "magnetic_order": "none"}, "notes_on_the_results": {"notes": ["Every transition is moved up by 0.69 eV, which makes the least direct gap 7.00 eV, as in HSE06. The band gap in HSE06 is 6.95 eV, and without phonons nothing is absorbed between the two.", "The transition across r²SCAN+rVV10's least direct gap, at Γ, is allowed: its Kane energy 2|p|²/m is 5.70 eV, as a mean over polarisations (8.5 across c and 0.00 along c). That is summed over the 2 transitions within about 0.03 eV of the lowest. Another strong transition lies only 0.07 eV higher, and isn't counted.", "The polarisations' onsets lie close together: their spread, from where one reaches 1 per μm to where all do, is 0.05 eV.", "Up to 14 eV, the mean ε₂, smoothed by 0.1 eV, has peaks of 3.1 at 8.1 eV, 4.5 at 9.4 eV, 4.4 at 11.3 eV and 3.3 at 12.9 eV."]}, "run_times": {"this_property": ["HSE06 single point with band energies (9 atoms, 3×3×3 k-mesh, bands at 3 k-points): 9 s on 16 vCPUs (AMD EPYC).", "r²SCAN+rVV10 single point with independent-particle optics (9 atoms, 81 k-points, 89 bands, k·p interpolation between the k-points): 53 s on 4 vCPUs (AMD EPYC).", "r²SCAN+rVV10 single point with independent-particle optics (9 atoms, 81 k-points, 1 k-point for the optics, 33 empty bands): 21 s on 4 vCPUs (AMD EPYC).", "Together these used 7.3 vCPU-minutes."]}}